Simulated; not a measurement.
{"formula": "NH4Ge3O4(BO4)", "space_group": "P-1", "property": "band gap under pressure", "method": {"name": "r²SCAN, from cells of slightly less and more volume with the shape and atoms relaxed, at 0 K", "program": "dft", "known_error": "In our tests of r²SCAN on nine mostly stiff crystals without moments, the gap's dE/d ln V was on average 1.0 eV from the measured one and its dE/dP 7 meV per GPa, though a soft crystal's error per GPa can be many times that."}, "notes": ["The remaining notes are on the crystal's structure and ground state.", "The gap in r²SCAN is typically 20 to 30% too narrow, by our tests."], "values": {"gap_slope_with_pressure_meV_per_GPa": 51.9, "gap_slope_with_log_volume_eV": -2.42, "least_direct_gap_slope_with_log_volume_eV": -2.23, "hydrostatic_bulk_modulus_GPa": 46.7}, "structure": {"cell": {"a": 7.08, "b": 7.409, "c": 7.672, "alpha": 101.88, "beta": 103.1, "gamma": 105.56}, "sites": [["N", "2i", 0.1933, 0.3372, 0.3302], ["H", "2i", 0.036, 0.2681, 0.289], ["H", "2i", 0.2482, 0.3138, 0.2174], ["H", "2i", 0.2251, 0.4848, 0.3892], ["H", "2i", 0.2605, 0.2769, 0.4246], ["Ge", "2i", 0.2251, 0.215, 0.8007], ["Ge", "2i", 0.2478, 0.8446, 0.2657], ["Ge", "2i", 0.3415, 0.6668, 0.897], ["B", "2i", 0.3426, 0.8977, 0.6442], ["O", "2i", 0.019, 0.8942, 0.1845], ["O", "2i", 0.2418, 0.4327, 0.7372], ["O", "2i", 0.2476, 0.6503, 0.0874], ["O", "2i", 0.2504, 0.8178, 0.7798], ["O", "2i", 0.2547, 0.7523, 0.458], ["O", "2i", 0.2891, 0.0746, 0.629], ["O", "2i", 0.3897, 0.2765, 0.0294], ["O", "2i", 0.4361, 0.0604, 0.2916]], "relaxed_in": "r²SCAN", "starting_structure": "a measured one from the Crystallography Open Database"}, "ground_state": {"method": "r²SCAN", "program": "dft", "energy_above_hull_meV_per_atom": 7, "band_gap_eV": 4.05, "magnetic_order": "none"}, "notes_on_the_results": {"notes": ["With 2% less and more volume (steps of 0.02 in ln V), and the shape and atoms relaxed, the pressure changes by +0.97 and −0.89 GPa, which is a bulk modulus of 46.7 GPa. Each 1% of volume changes a by 0.23%, b by 0.50% and c by 0.42%, and the angles too.", "The r²SCAN gap changes by +49 meV when squeezed and by −48 meV when stretched, so dE/d ln V is −2.42 eV and dE/dP is 51.9 meV per GPa.", "The least direct gap changes by +45 meV when squeezed and by −44 meV when stretched, so its dE/d ln V is −2.23 eV and its dE/dP is 47.7 meV per GPa."]}, "run_times": {"this_property": ["r²SCAN relaxation in a fixed cell, 11 runs (34 atoms, 120 k-points): from 24 s (1 step) to 75 s (6 steps) on 16 vCPUs (AMD EPYC), summing to 8.6 min.", "r²SCAN single point with band energies, 3 runs (34 atoms, 36 k-points, bands at 76 k-points): 15 to 18 s each on 16 vCPUs (AMD EPYC), summing to 49 s.", "Together these used 2.5 vCPU-hours."]}}